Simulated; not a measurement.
{"formula": "FeP4", "space_group": "P2_1/c", "property": "relaxed structure and ground state", "method": {"name": "HSEsol", "program": "dft", "in_general": "The crystal is relaxed with density functional theory in a plane-wave PAW code, using HSEsol, a hybrid of PBEsol with a quarter of exact exchange at short range, with spin. DFT starts from a learned potential's guess (PET-MAD or PET-OMat) where that lies near the starting structure, and from the starting structure too where the guess goes far. A few collinear magnetic orders are tried wherever a moment survives, and the relaxation keeps the starting symmetry unless such an order lowers it. All this is at 0 K, for perfectly ordered crystals, without zero-point energy, spin–orbit coupling, a Hubbard U or long-range dispersion forces. Here r²SCAN relaxes each crystal first and searches its magnetic orders. HSEsol then relaxes it again on a coarser k-mesh, and its energy is corrected to the usual mesh by the change that r²SCAN shows between the two. In HSE06, where we tested it, that leaves an error of about 2 meV per atom in an insulator, and up to 20 in a metal. Where both functionals give a crystal no moments and a gap of over 0.15 eV, and r²SCAN shows that the coarser mesh displaces its structure, that is corrected in the same way.", "caveats": ["If this gap lies between the filled and the empty d levels of Fe, a hybrid may overstate it, since in pyrite HSE06 sets such levels over 1 eV farther apart than GW does (Zhang and Jiang, 2021, Front. Chem. 9, 747972).", "HSEsol keeps HSE06's screening length, which HSE06's authors chose partly by its agreement with 13 solids' measured band gaps, and this crystal may have been among them."]}, "caution": "Some of these results are doubtful; see the notes after them.", "values": {"volume_Å3_per_atom": 13.93, "density_g_per_cm3": 4.29, "formation_energy_eV_per_atom": -0.363, "band_gap_eV": 2.0, "least_direct_gap_eV": 2.12, "magnetic_order": "none"}, "structure": {"cell": {"a": 4.572, "b": 13.479, "c": 6.919, "beta": 101.53}, "sites": [["Fe", "2a", 0, 0, 0], ["Fe", "4e", 0.1421, 0.1696, 0.3808], ["P", "4e", 0.0712, 0.7255, 0.8645], ["P", "4e", 0.1959, 0.5538, 0.2504], ["P", "4e", 0.2627, 0.6129, 0.6955], ["P", "4e", 0.3462, 0.107, 0.1467], ["P", "4e", 0.3691, 0.0559, 0.5704], ["P", "4e", 0.4939, 0.2192, 0.9675]], "relaxed_in": "HSEsol", "starting_structure": "a calculated one from the Materials Project", "before_relaxation": {"space_group": "P2_1/c", "cell": {"a": 4.608, "b": 13.618, "c": 6.985, "beta": 101.53}, "sites": [["Fe", "2a", 0, 0, 0], ["Fe", "4e", 0.1422, 0.1695, 0.3813], ["P", "4e", 0.0733, 0.7249, 0.8643], ["P", "4e", 0.1967, 0.5535, 0.2505], ["P", "4e", 0.264, 0.613, 0.6954], ["P", "4e", 0.3458, 0.1073, 0.1465], ["P", "4e", 0.3687, 0.0559, 0.5707], ["P", "4e", 0.4926, 0.2193, 0.9687]]}}, "notes_on_the_results": {"notes": ["Relaxed FeP₄: space group P2_1/c, 30 atoms in the primitive cell, 13.93 Å³ per atom, 4.29 g/cm³", "Neighbours: Fe1 and Fe2 have 6 P at 2.15 to 2.30 Å [FeP₆ octahedron, angles 78 to 102°]. P1, P2 and P4 have 2 P at 2.15 to 2.22 Å and 2 Fe at 2.19 to 2.30 Å. P3, P5 and P6 have 3 P at 2.15 to 2.26 Å and 1 Fe at 2.15 to 2.22 Å. The shortest Fe–Fe distance is 3.45 Å.", "Formation energy: −0.363 eV per atom, from ferromagnetic bcc Fe (space group Im-3m) and black P (space group Cmce; measured enthalpies usually start from red P or else from white P, which lies higher).", "Magnetism: no moments. No lower state with moments came from a search in r²SCAN, or from a start with high spins in HSEsol.", "A second start, with a U on the open shells, didn't converge in at least one of the states that were compared. So a lower state may have been missed, which can lie 0.2 eV per atom below this one.", "r²SCAN had relaxed the crystal to 14.38 Å³ per atom.", "Band gap (HSEsol): 2.00 eV, indirect, from the zone-boundary point k = (0.5, 0, 0) to the zone-boundary point k = (0, 0.5, 0). The least direct gap is 2.12 eV, at a point near k = (0.23, 0, −0.34). If this gap lies between the filled and the empty d levels of Fe, a hybrid may overstate it, since in pyrite HSE06 sets such levels over 1 eV farther apart than GW does (Zhang and Jiang, 2021, Front. Chem. 9, 747972). On this structure r²SCAN's gap is 1.26 eV, from a point near k = (0.18, 0, −0.41) to a point near k = (0.24, 0, −0.3), and its least direct gap is 1.29 eV. Here k is in the reciprocal axes of the conventional cell."]}, "run_times": {"this_calculation": ["The learned potential PET-OMat, first guess at the structure, which DFT may not use (30 atoms): 12 s on 4 vCPUs (AMD EPYC).", "r²SCAN single point, 3 runs (30 atoms): from 9 s (108 k-points) to 17 s (96 k-points) on 16 vCPUs, summing to 36 s.", "r²SCAN single point (30 atoms, 12 k-points): 7 s on 4 vCPUs (AMD EPYC).", "r²SCAN relaxation (30 atoms, 20 k-points, 6 steps): 10 s on 16 vCPUs (AMD EPYC).", "HSEsol single point, 2 runs (30 atoms, 12 k-points): 2.3 min and 6.8 min (spin-polarised) on 16 vCPUs.", "HSEsol single point, with its SCF unconverged, 2 runs (30 atoms, 12 k-points, spin-polarised): 2.2 to 5.7 min each on 16 vCPUs (Intel Xeon).", "HSEsol relaxation (30 atoms, 12 k-points, 7 steps): 10 min on 16 vCPUs (Intel Xeon).", "r²SCAN single point with band energies, 4 runs (30 atoms, 20 k-points): from 7 s (bands at 28 k-points) to 17 s (bands at 51 k-points) on 16 vCPUs, summing to 46 s.", "HSEsol single point with band energies (30 atoms, 36 k-points, bands at 6 k-points): 3.6 min on 32 vCPUs (AMD EPYC).", "Together these used 9.6 vCPU-hours."]}}